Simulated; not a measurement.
{"property": "core-level binding energies and their shifts (XPS)", "surface": "bare Si(100), with buckled dimers (p(2×2))", "species": "InCl3 (indium trichloride), adsorbed whole. 2 of its Cl are each bonded to 1 Si of the surface; its In is bonded to 2 Si of the surface.", "structure_from": "r²SCAN+rVV10 in our DFT code relaxed it, after a search with a learned potential. It's the lowest structure found in which the adsorbate stays whole, but the search also met a lower product of a reaction. In that functional it lies at -3.57 eV from the clean slab and the free adsorbate.", "series": ["Core levels after adsorption of the compounds MCl3 on bare Si(100), with buckled dimers (p(2×2)), changing the central atom M", "Core levels after adsorption of InCl3 on Si(100), changing how the surface is ended"], "slab": "The slab was cut from the bulk crystal, with 7 atomic layers and an H-capped back. The lowest 2 layers and their H are held. Here its cell has 56 Si, 16 H, In and 3 Cl in all, on 1.18 nm², which makes 0.85 of the added species per nm². The p(2×2) buckling stands in for the real face's closely related c(4×2).", "definition": "A binding energy is the energy that takes one electron out of that atom's core shell, with the other electrons relaxed and the nuclei held, as in the main line of an X-ray photoelectron spectrum (XPS). It counts from the clean face's vacuum level, with the substrate's own lines held where they are on the clean face, as spectra are aligned in practice. A measured spectrum counts from the sample's Fermi level, and so lies several eV lower, so it's the distances between the lines here, the substrate's included, that compare with one. A shift is this line less the other, so that a positive one is a higher binding energy. Its initial-state part is the change in the depth of the shell's Kohn–Sham level without a hole, and its final-state part is the rest, which is negative where the hole is better screened. Satellites, multiplets and vibrations are left out.", "method": "Plane-wave PAW DFT in VASP 6.6.1, in r²SCAN, HSE06 and PBEsol, all on that one structure, with a cutoff of 450 eV, real-space projectors, Gaussian smearing of 0.05 eV, a shifted 2×2 mesh, and the Coulomb kernel cut off across the vacuum. The PAW files are Si_GW, H, In_d and Cl_GW. Each energy is the difference of two self-consistent total energies, with and without the hole (ΔSCF). The hole is spherical and has no spin, and the rest of the core is frozen. The runs have no spin. The electron leaves the slab. Our own classical correction turns the thin slab, with a hole in every cell, into a thick solid with one hole. It treats the hole as a charge in a layered dielectric (after Komsa and Pasquarello, Phys. Rev. Lett. 110, 095505, 2013), whose permittivity is the slab's own answer to a field in r²SCAN. With a hole the bands' fillings are held, with few or no empty bands, so VASP's warnings of too few bands and of their order are expected. The energy is minimised until a step gains under 3 meV, or for at most 16 steps (twice, if those still gain over 30), in PBEsol from the ground state's orbitals, and then in each other functional from the last one's. That aims at the state which grows out of the ground state, though where the hole pulls an empty level down, electrons can drift into it. HSE06 took one point of that mesh, plus r²SCAN's change from there to the whole mesh. Charges are Bader's, from critic2, and count the hole's own. They're only a rough guide to a shift, since a hole makes its atom's basin swell, and the border between two atoms of one element moves easily. So a species' gain of Bader electrons overstates what the hole draws from the slab, most of all where its atom is bonded to the surface. A bond here is a distance within about 0.4 Å of the sum of two covalent radii.", "scale": "The calculation gives only differences, so each functional is made to match one measured line of each element, which no shift depends on: In 3d5/2 at 443.9 eV from the Fermi level in indium (as given by the X-Ray Data Booklet), with HSE06 made to match r²SCAN on InMe3 gas instead; Cl 2p3/2 at 207.39 eV in HCl gas (as given by Beach, 1985); Si 2p3/2 at 107.1 eV in SiH4 gas (our estimate from the 107.3 eV that Ozaki et al., 2016 give for Si 2p, which we take for the doublet's centre). ", "known_errors": "Our lab check was on bare and ended faces of Si, Ge, diamond and SiC, small organic molecules on Si and Ge, and bare III–V faces. r²SCAN missed 31 measured shifts between two lines of one element in one sample by 0.12 eV on average, or 25% of their mean size (HSE06 by 0.12 eV and PBEsol by 0.14 eV), and by 0.6 at most, and had the right sign in 24 of the 25 of 0.2 eV or more. It missed 6 distances between lines of unlike elements by 0.17 eV on average, or 0.06% (HSE06 by 0.16 eV and PBEsol by 0.24 eV), and by 0.3 at most. In a change of those from one species or surface to another it missed by 0.23 eV, or 25% of the changes' mean size. That met our own marks. It had no case like this one, with such a species on this sort of substrate, so these values' errors may be larger. The scale of In is set in a metallic crystal, and carries over to other materials less well. On such scales r²SCAN's binding energies of gases were off from measurements by -0.1 to +0.1 eV for Sn, -1.2 to -0.3 eV for Ti, -1.1 to -0.3 eV for Cr, +0.3 to +0.4 eV for Fe and +0.2 to +0.9 eV for Co (at most 0.3%), and no other element was tested. A distance between such a line and another element's has that error too, and shifts between like compounds should be surer. On the molecules by which we chose the PAW files, r²SCAN's shifts differed on average from those of all-electron PySCF, whose whole core relaxes, by 0.04 eV for In (2%; 3 molecules; 0.08 eV in the final-state part alone), 0.09 eV for Cl (3%; 7 molecules; 0.03 eV in the final-state part alone) and 0.18 eV for Si (7%; 6 molecules; 0.11 eV in the final-state part alone). In tests on a few insulators and semiconductors, a line moved by 0.03 eV on average and 0.16 at most with the holes twice as far apart, at the same coverage (21 holes, in PBEsol); by 0.03 eV on average and 0.10 at most with a thicker slab (9 holes, in PBEsol); by 0.01 eV on average and 0.08 at most with a finer k-mesh (15 holes, in PBEsol); by 0.03 eV on average and 0.13 at most with a cutoff of 600 eV and exact projectors (9 holes, in r²SCAN). No shift of a surface species from a free molecule was checked against measurements, and such a one also has the error of the face's vacuum level. The lines are for this coverage, and include the field of the species in the other cells. In three PBEsol tests outside metals, a quarter of the coverage moved a line by 0.14 to 0.37 eV, or 14 to 27% of the species' change to the vacuum level. A line also depends on its structure: bonds 0.02 Å shorter moved one molecule's Hf 4f by 0.22 eV.", "doubts_on_the_structure": ["It counts as whole, but has 2 In–Cl bonds stretched by over 18%, and so has gone part of the way to a reaction."], "substrate": {"about": "Its own lines are of a hole on one atom near the clean slab's middle, which is only 4 Å under its outermost atoms, moved by their initial-state shifts to the mean of that element's atoms there.", "binding_energy_eV": {"Si 2p3/2": {"r²SCAN": 104.24, "HSE06": 104.29, "PBEsol": 104.34}}, "standard_deviation_of_those_atoms'_levels_in_r²SCAN_eV": {"Si": 0.17}, "electronic_permittivity_in_the_slab's_middle_in_r²SCAN": 12.6, "change_of_the_vacuum_level_from_the_clean_face's_in_r²SCAN_eV": 0.6}, "lines": [{"line": "In 3d5/2", "atom": "In1", "which_is": "In in InCl3, bonded to Cl, and to 2 Si of the surface", "atoms_like_it_with_itself": 1, "bond_lengths_ang": {"Cl": [2.34], "surface Si": [2.79, 2.79]}, "height_over_the_clean_face's_outermost_heavy_atom_ang": 1.8, "binding_energy_eV": {"r²SCAN": 449.52, "HSE06": 449.54, "PBEsol": 449.31}, "shifts": [{"from": "free InCl3's In bonded to 3 Cl", "eV": {"r²SCAN": -3.77, "HSE06": -3.79, "PBEsol": -3.85}, "initial-state_part_in_r²SCAN_eV": -1.07, "final-state_part_in_r²SCAN_eV": -2.7}], "in_r²SCAN": {"bader_charge_without_and_with_the_hole_e": [1.02, 1.11], "species'_gain_of_bader_electrons_with_the_hole": 0.73, "correction_for_the_hole's_images_already_included_eV": 2.61}}, {"line": "Cl 2p3/2", "atom": "Cl2", "which_is": "Cl in InCl3, bonded to Si of the surface", "atoms_like_it_with_itself": 2, "bond_lengths_ang": {"surface Si": [2.14]}, "height_over_the_clean_face's_outermost_heavy_atom_ang": 1.5, "binding_energy_eV": {"r²SCAN": 204.15, "HSE06": 204.1, "PBEsol": 204.06}, "shifts": [{"from": "free InCl3's Cl bonded to In", "eV": {"r²SCAN": -1.77, "HSE06": -1.82, "PBEsol": -1.9}, "initial-state_part_in_r²SCAN_eV": 0.28, "final-state_part_in_r²SCAN_eV": -2.05}], "in_r²SCAN": {"bader_charge_without_and_with_the_hole_e": [-0.74, -0.05], "species'_gain_of_bader_electrons_with_the_hole": 0.29, "correction_for_the_hole's_images_already_included_eV": 2.61}}, {"line": "Cl 2p3/2", "atom": "Cl3", "which_is": "Cl in InCl3, bonded to In", "atoms_like_it_with_itself": 1, "bond_lengths_ang": {"In": [2.34]}, "height_over_the_clean_face's_outermost_heavy_atom_ang": 4.1, "doubt": "The hole draws much of an electron from the slab, although it lies over 4 Å above the surface. That state may be weak in a spectrum, whose main line would then lie higher.", "binding_energy_eV": {"r²SCAN": 202.9, "HSE06": 202.88, "PBEsol": 202.85}, "shifts": [{"from": "free InCl3's Cl bonded to In", "eV": {"r²SCAN": -3.03, "HSE06": -3.04, "PBEsol": -3.11}, "initial-state_part_in_r²SCAN_eV": -1.15, "final-state_part_in_r²SCAN_eV": -1.88}], "in_r²SCAN": {"bader_charge_without_and_with_the_hole_e": [-0.57, 0.09], "species'_gain_of_bader_electrons_with_the_hole": 0.52, "correction_for_the_hole's_images_already_included_eV": 3.07}}, {"line": "Si 2p3/2", "atom": "Si4", "which_is": "surface Si bonded to 3 Si, and to Cl of the species", "atoms_like_it_with_itself": 2, "bond_lengths_ang": {"Si": [2.32, 2.32, 2.39], "species Cl": [2.14]}, "height_over_the_clean_face's_outermost_heavy_atom_ang": -0.5, "binding_energy_eV": {"r²SCAN": 104.89, "HSE06": 104.96, "PBEsol": 104.91}, "shifts": [{"from": "the substrate's own line", "eV": {"r²SCAN": 0.65, "HSE06": 0.66, "PBEsol": 0.57}, "initial-state_part_in_r²SCAN_eV": 0.47, "final-state_part_in_r²SCAN_eV": 0.18}], "in_r²SCAN": {"bader_charge_without_and_with_the_hole_e": [0.31, -0.68], "correction_for_the_hole's_images_already_included_eV": 2.44}}, {"line": "Si 2p3/2", "atom": "Si5", "which_is": "surface Si bonded to 3 Si, and to In of the species", "atoms_like_it_with_itself": 2, "bond_lengths_ang": {"Si": [2.37, 2.39, 2.43], "species In": [2.79]}, "height_over_the_clean_face's_outermost_heavy_atom_ang": -0.2, "binding_energy_eV": {"r²SCAN": 104.14, "HSE06": 104.23, "PBEsol": 104.26}, "shifts": [{"from": "the substrate's own line", "eV": {"r²SCAN": -0.11, "HSE06": -0.06, "PBEsol": -0.08}, "initial-state_part_in_r²SCAN_eV": 0.13, "final-state_part_in_r²SCAN_eV": -0.24}], "in_r²SCAN": {"bader_charge_without_and_with_the_hole_e": [-0.04, -1.15], "correction_for_the_hole's_images_already_included_eV": 2.45}}], "agreement_of_the_functionals": {"shifts_whose_sign_they_agree_on": 4, "shifts_whose_sign_they_disagree_on": 0, "other_shifts_within_0.1_eV_of_zero_in_one_or_more": 1, "their_mean_span": "0.08 eV, or 4% of the shifts' mean size"}, "clean_face's_top_atoms'_binding_energies_in_r²SCAN_eV": ["Si bonded to 3 Si, 0.0 Å deep: 103.74", "Si bonded to 4 Si, 1.5 Å deep: 104.27", "Si bonded to 3 Si, 0.7 Å deep: 104.46"], "structure": {"about": "In Å, with z along the outward normal. The atoms with lines are numbered, and the rest of the species and the slab's nearest atoms follow.", "cell_ang": [[10.872, 0.0, 0.0], [0.0, 10.872, 0.0], [0.0, 0.0, 24.0]], "atoms": ["In1 0.00 0.00 0.00", "Cl2 -2.87 0.23 -0.34", "Cl3 0.00 0.00 2.34", "Si4 2.33 0.46 -2.30", "Si5 -0.49 -1.92 -1.96", "Cl 2.86 -0.22 -0.34", "Si -2.34 -0.45 -2.30", "Si 1.27 -1.29 -3.40", "Si 4.12 1.52 -3.31", "Si 0.49 1.93 -1.95", "Si -1.35 -3.89 -3.10", "Si 2.69 2.72 -4.73", "Si 0.00 0.00 -4.87"]}, "run_times": ["the ground state of a slab in VASP, in PBEsol and then r²SCAN, with its answer to a field (76 atoms): 383 s on 16 vCPUs (Intel Xeon).", "the ground state of a slab in VASP, in PBEsol and then r²SCAN and then HSE06 (76 atoms): 512 s on 16 vCPUs (AMD EPYC).", "a core hole of a slab in VASP, in PBEsol and then r²SCAN, 5 runs (76 atoms): 222 to 310 s each on 16 vCPUs (AMD EPYC, Intel Xeon).", "a core hole of a slab in VASP, in PBEsol and then r²SCAN and then HSE06, 5 runs (76 atoms): 288 to 478 s each on 16 vCPUs (AMD EPYC, Intel Xeon)."]}